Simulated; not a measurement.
{"formula": "AgAuZn4", "space_group": "F-43m", "property": "Bader charges", "method": {"name": "r²SCAN, with Bader's analysis of the density", "program": "our DFT code", "known_error": "In our tests on over 100 crystals, our DFT code's and VASP's mean charges of an element differed by 0.01 e in the median, and by about 0.3 e at most, in perchlorates, where our DFT code's match a calculation with all the electrons."}, "notes": ["A Bader charge is not an oxidation state: in a salt it's usually smaller, and in an alloy it also counts how the atoms share the space.", "Our own script averages the atoms' charges, and gives any maximum of the density on a bond between two like atoms of a non-metal or metalloid to those atoms.", "Electrons between the atoms, as in an electride, count as an atom's unless the density has a maximum there.", "The values leave out spin–orbit coupling."], "values": {"mean_charges_e": {"Ag": -0.01, "Au": -0.63, "Zn": 0.16}, "mean_basin_volumes_Å3": {"Ag": 17.3, "Au": 21.3, "Zn": 12.7}}, "structure": {"cell": {"a": 7.094}, "sites": [["Ag", "4a", 0, 0, 0], ["Au", "4c", 0.25, 0.25, 0.25], ["Zn", "16e", 0.625, 0.625, 0.625]], "relaxed_in": "r²SCAN", "starting_structure": "a calculated one from the Alexandria database"}, "ground_state": {"method": "r²SCAN", "program": "our DFT code", "energy_above_hull_meV_per_atom": 45, "magnetic_order": "none"}, "run_times": {"this_property": ["Our DFT code, r²SCAN single point with Bader charges (6 atoms, 1,024 k-points): 16 s on 4 vCPUs (Intel Xeon)."]}}